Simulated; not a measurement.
{"formula": "C5H9Br4FeN2", "space_group": "P2_1", "property": "relaxed structure and formation energy", "method": {"name": "r²SCAN+rVV10", "program": "dft", "known_error": "On molecular and organic crystals with hydrogen in our tests, none with a Hubbard U, it put 14 formation energies 0.1 eV per atom below their measured enthalpies, and made volumes 5% too small, on average. Its competing phases and elements may have used any of our builds. Put on one zero, their energies agreed within 0.13 meV per atom in nine of ten, but about one magnetic run in fifty ended in another state."}, "notes": ["The hull is built from a list of measured and predicted phases of these elements, in the same method. Most of those were relaxed by a learned potential and then loosely by DFT, which in a few left the potential's cell as it was.", "In our tests the cohesive energies of 22 transition metals missed by 0.4 eV per atom on average, and a compound carries its elements' errors in proportion.", "The formation energy leaves out zero-point energy, which matters with so much hydrogen.", "The cohesive energy is relative to free atoms, and not to free molecules.", "An organic compound can lie far above the hull and still keep, since its bonds change only over high barriers.", "The groups are judged by their atoms' distances, and leave out bonds to metals.", "A label such as N1 counts that element's sites, in the structure's order.", "Its gap is called direct or indirect in the zone of the magnetic cell, which is twice as large as the crystal's primitive cell and folds its bands.", "Without a U, the gap in r²SCAN+rVV10 of a compound with moments on an open d shell can be several times too narrow.", "r²SCAN+rVV10 can choose the wrong magnetic order, or give one to a crystal that really has none."], "caution": "Some of these results are doubtful; see the notes after them.", "values": {"formation_energy_eV_per_atom": -0.291, "energy_above_hull_meV_per_atom": 167, "cohesive_energy_eV_per_atom": 4.1, "band_gap_eV": 1.95, "gap_is_direct": false, "least_direct_gap_eV": 2.01, "density_g_per_cm3": 2.58, "volume_Å3_per_atom": 14.48, "magnetic_order": "antiferromagnetic", "kind_of_order_is_decided_in_this_method": true, "net_moment_μB_per_formula_unit": 0.0, "covalent_groups_of_non_metals_per_formula_unit": {"C5H9N2": 1}, "dimensions_of_bonding": 0, "is_polar": true, "nearest_neighbours_Å": {"H–C": 1.08, "N–C": 1.33, "Fe–Br": 2.33}, "neighbours": {"N1 and N2": "3 C at 1.33 to 1.46 Å", "H1, H2, H3, H4, H5, H6, H7, H8 and H9": "1 C at 1.08 to 1.09 Å", "Fe": "4 Br (1 at 2.33 and 3 at 2.35 Å) [FeBr₄ tetrahedron]", "C1 and C4": "1 H at 1.08 Å, 1 C at 1.36 Å and 1 N at 1.37 Å (C–C–N 107°)", "C2": "1 H at 1.08 Å and 2 N at 1.33 Å (N–C–N 108°)", "C3 and C5": "3 H at 1.09 Å and 1 N at 1.45 to 1.46 Å", "Br1, Br2, Br3 and Br4": "1 Fe at 2.33 to 2.35 Å"}, "lowest_mixture_of_other_formulas": [{"formula": "NH4Br", "space_group": "P-43m", "share_of_atoms": 0.571, "formation_energy_eV_per_atom": -0.6, "structure_is_from": "the Materials Project"}, {"formula": "C", "share_of_atoms": 0.226}, {"formula": "FeBr2", "space_group": "P-3m1", "share_of_atoms": 0.143, "formation_energy_eV_per_atom": -0.7, "structure_is_from": "the Materials Project"}, {"formula": "CH4", "space_group": "I-43m", "share_of_atoms": 0.059, "formation_energy_eV_per_atom": -0.258, "structure_is_from": "the Materials Project"}], "energy_above_that_mixture_meV_per_atom": 167}, "measured": ["The calculation began from the structure of COD 4340597 (García-Saiz et al., Inorganic Chemistry, 2014, doi:10.1021/ic500882z).", "Measured: volume 15.59 Å³/atom (298 K, diffraction).", "Measured: volume 15.59 Å³/atom (300 K, diffraction)."], "structure": {"cell": {"a": 6.684, "b": 14.039, "c": 6.483, "beta": 90.06}, "sites": [["N", "2a", 0.0877, 0, 0.46], ["N", "2a", 0.1228, 0.4002, 0.4088], ["H", "2a", 0.0998, 0.0672, 0.1742], ["H", "2a", 0.0264, 0.8753, 0.8787], ["H", "2a", 0.1754, 0.1381, 0.3875], ["H", "2a", 0.2758, 0.2954, 0.248], ["H", "2a", 0.1743, 0.459, 0.7108], ["H", "2a", 0.2952, 0.0057, 0.713], ["H", "2a", 0.336, 0.0464, 0.2927], ["H", "2a", 0.43, 0.386, 0.3522], ["H", "2a", 0.3243, 0.2986, 0.5189], ["Fe", "2a", 0.2385, 0.7069, 0.2294], ["C", "2a", 0.0263, 0.9129, 0.7341], ["C", "2a", 0.0832, 0.4536, 0.5739], ["C", "2a", 0.1814, 0.0673, 0.3194], ["C", "2a", 0.159, 0.9757, 0.6518], ["C", "2a", 0.3, 0.3412, 0.381], ["Br", "2a", 0.1032, 0.2188, 0.8523], ["Br", "2a", 0.2772, 0.6945, 0.586], ["Br", "2a", 0.3988, 0.8462, 0.1173], ["Br", "2a", 0.3687, 0.5681, 0.0775]], "relaxed_in": "r²SCAN+rVV10", "before_relaxation": {"source": "a measured one from the Crystallography Open Database", "space_group": "P2_1", "cell": {"a": 6.75, "b": 14.372, "c": 6.752, "beta": 90.68}, "sites": [["N", "2a", 0.0585, 0, 0.439], ["N", "2a", 0.1309, 0.4069, 0.394], ["H", "2a", 0.0367, 0.0555, 0.1726], ["H", "2a", 0.067, 0.9002, 0.8742], ["H", "2a", 0.1377, 0.1377, 0.3468], ["H", "2a", 0.2018, 0.2734, 0.3211], ["H", "2a", 0.2216, 0.4412, 0.6874], ["H", "2a", 0.2787, 0.0304, 0.6539], ["H", "2a", 0.2951, 0.0498, 0.2436], ["H", "2a", 0.35, 0.3568, 0.1897], ["H", "2a", 0.4034, 0.3315, 0.4456], ["Fe", "2a", 0.2593, 0.716, 0.2414], ["C", "2a", 0.0321, 0.9277, 0.7274], ["C", "2a", 0.1143, 0.4529, 0.5682], ["C", "2a", 0.1444, 0.0654, 0.294], ["C", "2a", 0.1514, 0.9862, 0.6219], ["C", "2a", 0.2852, 0.339, 0.3334], ["Br", "2a", 0.0757, 0.2243, 0.8127], ["Br", "2a", 0.3254, 0.7092, 0.583], ["Br", "2a", 0.3979, 0.8498, 0.0984], ["Br", "2a", 0.4177, 0.5817, 0.1196]]}}, "notes_on_the_results": {"notes": ["DFT reaches this structure both by itself and after a learned potential has taken the relaxation's first steps. No distortion of lower symmetry was looked for, except any that an order of spins or orbitals brings, so the crystal may be unstable against one.", "The crystal's relaxation moved far from the starting structure.", "Its volume ends 7% smaller than in the measured structure from which it began. The calculation leaves out thermal and zero-point expansion.", "The strongest bonds, judged by their lengths, form separate C₅H₉N₂ and FeBr₄ groups, and the shortest contact between those is H–H at 2.48 Å. That joins two of one kind of part, and not parts of different kinds. Between atoms other than H it is C–Br at 3.50 Å.", "The formation energy is relative to N₂ molecules, H₂ molecules, ferromagnetic bcc Fe, graphite and solid Br₂."]}, "run_times": {"relaxation_and_ground_state": ["The learned potential PET-OMat, first guess at the structure, which DFT may not use (42 atoms): 25 s on 4 vCPUs (AMD EPYC).", "r²SCAN+rVV10 single point, 18 runs: from 6 s (42 atoms, 16 k-points, light settings) to 24 s (84 atoms, 8 k-points, spin-polarised, light settings) on 16 vCPUs (AMD EPYC), summing to 4.8 min.", "r²SCAN+rVV10 relaxation, 5 runs (spin-polarised): from 17 s (42 atoms, 16 k-points, 2 steps) to 2.4 min (42 atoms, 16 k-points, 16 steps) on 16 vCPUs (AMD EPYC), summing to 6.5 min.", "r²SCAN+rVV10 single point with band energies, 2 runs (84 atoms, 32 k-points, spin-polarised): 2.1 min (bands at 36 k-points) and 2.1 min (bands at 25 k-points) on 16 vCPUs (AMD EPYC).", "Together these used 4.2 vCPU-hours."]}}